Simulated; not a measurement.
{"formula": "La3BeAlS7", "space_group": "P6_3", "property": "point defect", "of": {"defect": "Be vacancy"}, "method": {"name": "r²SCAN supercell at one k-point, searched from several starting structures in PBEsol, corrected for its size, and set against HSE06's band edges", "program": "VASP 6.6.1, with our DFT code for the band edges and the permittivity, and pydefect 0.10.1 for the correction"}, "notes": ["Charges from +4 to −2 were calculated, in a supercell of 48 atoms whose images lie 10.2 Å apart. There, at one mean-value k-point, away from Γ, VASP relaxed 42 defect structures with PBEsol, and then, with r²SCAN, the best at each charge that the defect held. A relaxation stops, often at its first step in the second functional, once it is predicted to gain under 4 meV more in the first or 8 meV in the second, and that gain is counted. One that runs out of steps may have up to 50 meV left. The size correction (after Kumagai and Oba) uses a static permittivity of 16.6 to 19.7 by axis.", "At a charge of 0 or above, the vacancy's holes can bond the anions around it in many ways. So further starting structures brought those anions together, or moved one towards the empty site. The most promising new structures, if any, were also relaxed in r²SCAN, and count where it finds them clearly lower. A still lower one isn't ruled out. Much of the conduction-band bottom lies on La, whose 4f levels r²SCAN misplaces, so the defect's levels are less sure than usual.", "The remaining notes are on the crystal's structure and ground state.", "The gap in r²SCAN is typically 20 to 30% too narrow, by our tests."], "caution": "Some of these results are doubtful; see the notes after them.", "structure": {"cell": {"a": 10.198, "c": 5.989}, "sites": [["La", "6c", 0.1411, 0.3916, 0], ["Be", "2b", "1/3", "2/3", 0.4126], ["Al", "2a", 0, 0, 0.2956], ["S", "2b", "1/3", "2/3", 0.7633], ["S", "6c", 0.0785, 0.2153, 0.5527], ["S", "6c", 0.1125, 0.5925, 0.2845]], "relaxed_in": "r²SCAN", "starting_structure": "a calculated one from the Materials Project"}, "values": {"host_band_gap_eV": 3.01, "stable_charges": [4, 2, 0, -2], "further_charges_may_be_stable": true, "transition_levels": [{"charges": "+4/+2", "above_valence_band_eV": 0.54, "below_conduction_band_eV": 2.47}, {"charges": "+2/0", "above_valence_band_eV": 0.84, "below_conduction_band_eV": 2.17}, {"charges": "0/-2", "above_valence_band_eV": 1.16, "below_conduction_band_eV": 1.85}], "formation_energy_with_fermi_level_at_valence_band_top_eV": {"+4": -0.65, "+3": 0.28, "+2": 0.43, "+1": 1.55, "0": 2.12, "-2": 4.44}, "formation_energy_with_fermi_level_in_mid_gap_eV": 1.43, "growth_for_these_energies": {"favours_the_defect": "most", "chemical_potentials_from_elements_at_0_K_eV": {"Be": -2.12}, "in_equilibrium_with": ["the phases into which the crystal would decompose, in its place", "solid BeS from the Materials Project", "solid La₂S₃ from the Materials Project", "solid La₁₀S₁₉ from the Materials Project"]}, "opposite_growth": {"chemical_potentials_from_elements_at_0_K_eV": {"Be": -0.14}, "in_equilibrium_with": ["the phases into which the crystal would decompose, in its place", "elemental Al", "solid BeS from the Materials Project", "solid La₂S₃ from the Materials Project", "solid La₉Al₅S₂₁ from the Materials Project"], "adds_to_formation_energy_eV": 1.98}, "capture_of_a_carrier": {"charge_before": 2, "captures": "electron", "zero_phonon_line_eV": 1.89, "relaxation_energy_eV": 1.43, "mean_phonon_energy_meV": 24, "huang_rhys_factor": 59.9, "classical_barrier_to_nonradiative_capture_eV": 0.04, "emission_peak_if_radiative_eV": null, "emission_width_at_300_K_eV": null}}, "ground_state": {"method": "r²SCAN", "program": "our DFT code", "energy_above_hull_meV_per_atom": 66, "magnetic_order": "none"}, "notes_on_the_results": {"notes": ["Aligned by the mean electrostatic potential, HSE06's valence-band top lies 0.34 eV below r²SCAN's, and its conduction-band bottom 0.14 eV above r²SCAN's, whose gap is 2.53 eV with the supercell's settings. Unless it is said below, a deep level stays put while those edges move, so its depth changes by that edge's shift.", "The level (+4/+2) takes more than one electron at once (negative U), and there the charge +3 lies 0.39 eV higher. The level (+2/0) takes more than one electron at once (negative U), and there the charge +1 lies 0.27 eV higher. The level (0/−2) takes more than one electron at once, but there the charge −1 lies 0.10 eV higher with its hole self-trapped (and its self-interaction taken out), so near that a negative U isn't shown.", "At a charge of −2, its 4 nearest S (at first 2.10 to 2.13 Å away) move about 0.15 Å outwards. At a charge of 0, its 4 nearest S (at first 2.10 to 2.13 Å away) move by up to 0.3 Å outwards and 0.5 Å inwards, and two S have formed a bond of 2.09 Å. At a charge of +2, one S atom nearby moves 1.0 Å away from the site, and then has 1 S at 2.09 Å, while 3 other S atoms move 0.6 to 0.8 Å towards the site, and 4 atoms have between them formed 2 S–S bonds of 2.09 Å. At a charge of +4, one S atom nearby moves 2.1 Å, into the empty site, and then has 2 S at 2.07 Å, while one other S atom moves 1.2 Å away from the site, and 5 atoms have between them formed 3 S–S bonds of 2.08 Å.", "These energies put the crystal 65 meV per atom above its competing phases of other formulas, so it is taken as level with them, which narrows the chemical potentials' range or fixes them.", "At a charge of +2 the defect can capture an electron from the conduction-band bottom, which frees 1.89 eV. The atoms then move, by 5.6 amu^½ Å in mass-weighted distance, and give 1.43 eV to phonons, so the emission peaks at 0.47 eV. Of that relaxation, 0.17 eV is the correction for the cell's size, mostly for the ions' polarisation beyond it. The motion and its forces are only those within the cell. By the forces that set off that motion, the phonons' mean energy is 24 meV, and so the Huang–Rhys factor is 60. That makes the band 0.43 eV wide at half its height in the cold, and 0.66 eV at 300 K. The two states' parabolas cross 0.04 eV up, which is the classical barrier to capture without light. Any error in HSE06's gap passes into these energies. This capture is at the level (+2/+1), 1.11 eV above the valence-band top and 1.89 eV below the conduction-band bottom. That isn't among the levels above, since the state at a charge of +1 misses being stable by 0.27 eV where it comes nearest. In that state, with one unpaired electron and 59% of the atoms' spin on one S, its 4 nearest S (at first 2.10 to 2.13 Å away) move by up to 0.6 Å outwards and 0.6 Å inwards, and two S have formed a bond of 2.09 Å. Stiff modes rule the phonons' mean energy, so the Huang–Rhys factor is a lower bound. By these energies so much of what the capture frees goes to phonons that it would hardly give light, so its peak and width are only for information. In our tests in GaN, this method's emission peaks were 0.15 to 0.9 eV too low.", "With the Fermi level at the conduction-band bottom, Al on Be's site and a distant vacancy of Al together cost 2.5 eV less, so there this vacancy may turn into such a pair.", "With the Fermi level at the valence-band top, the formation energy is 3.37 eV at a charge of −1. By these runs that charge is never stable.", "With the Fermi level less than 0.16 eV above the valence-band top, or less than 0.79 eV below the conduction-band bottom, its energy is below zero, so it would form until it had pushed the Fermi level back. No growth is in equilibrium with so unstable a crystal. Its own atoms' chemical potentials are on average 0.07 eV higher than those that are used, and one element's may be many times that, which would shift the formation energies, but not the levels.", "Only the nearest neighbours are listed, so longer bonds may be left out. HSE06 often makes so wide a gap too narrow, by a few tenths of an eV or, in the widest, by over 2 eV, so levels may lie further from one edge or both than is given, and one just inside the true gap may be missed. The edges' error also passes into the formation energies of charged states, and of those with a shallow or localised carrier.", "The remaining notes are on the crystal's structure and ground state.", "The crystal lies 66 meV per atom above another structure of this formula, one from the Materials Project in space group P6_3 too but with its atoms arranged differently."], "on_the_method": {"known_error": "This sort of defect wasn't checked systematically, but donors' levels deeper than 0.1 eV were 0.4 eV from measured ones on average, and anion vacancies' 0.6 eV; formation energies were 0.5 eV off for Schottky and Frenkel pairs, nearly all in halides, and a like calculation of neutral oxygen vacancies was 0.8 eV off."}}, "run_times": {"this_property": ["Our DFT code, r²SCAN single point (24 atoms, 36 k-points): 31 s on 4 vCPUs (Intel Xeon).", "Our DFT code, HSE06 single point with band energies (24 atoms, 36 k-points, bands at 2 k-points): 1.7 min on 32 vCPUs (AMD EPYC).", "Our DFT code, r²SCAN single point with band energies (24 atoms, 45 k-points, bands at 4 k-points): 39 s on 4 vCPUs (Intel Xeon).", "Our DFT code, r²SCAN DFPT Γ-point phonons, permittivity and Born charges with their ground state (24 atoms, 45 k-points, further k-points of its own for the field's response): 2.8 min on 16 vCPUs (Intel Xeon).", "pydefect, finite-size charge corrections, 50 runs: 1 to 5 s each on 4 vCPUs (AMD EPYC), summing to 1.9 min.", "Its runs, timed or not, include those on the perfect crystal, and any on an element, but not those behind its hull of competing phases."]}}